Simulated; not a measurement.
{"formula": "KNa2YSi6O15", "space_group": "Imma", "property": "point defect", "of": {"defect": "Zr on Y's site"}, "method": {"name": "r²SCAN supercell at one k-point, searched from several starting structures in PBEsol, corrected for its size, and set against HSE06's band edges", "program": "VASP 6.6.1, with our DFT code for the band edges and the permittivity, and pydefect 0.10.1 for the correction"}, "notes": ["Charges from +1 to −3 were calculated, in a supercell of 100 atoms whose images lie 10.1 Å apart. There, at one mean-value k-point, away from Γ, VASP relaxed 20 defect structures with PBEsol, and then, with r²SCAN, the best at each charge that the defect held. A relaxation stops, often at its first step in the second functional, once it is predicted to gain under 4 meV more in the first or 8 meV in the second, and that gain is counted. One that runs out of steps may have up to 50 meV left. The size correction (after Kumagai and Oba) uses a static permittivity of 5.8 to 7.6 by axis.", "The remaining notes are on the crystal's structure and ground state.", "The gap in r²SCAN is typically 20 to 30% too narrow, by our tests."], "caution": "Some of these results are doubtful; see the notes after them.", "structure": {"cell": {"a": 8.567, "b": 14.973, "c": 10.611}, "sites": [["K", "4e", 0, 0.25, 0.1803], ["Na", "8g", 0.25, 0.508, 0.25], ["Y", "4a", 0, 0, 0], ["Si", "8h", 0, 0.15, 0.7154], ["Si", "16j", 0.1722, 0.1456, 0.4686], ["O", "4e", 0, 0.25, 0.7749], ["O", "8h", 0, 0.0724, 0.8163], ["O", "8h", 0, 0.1202, 0.408], ["O", "8i", 0.2043, 0.25, 0.429], ["O", "16j", 0.1526, 0.1391, 0.6218], ["O", "16j", 0.1906, 0.0862, 0.0847]], "relaxed_in": "r²SCAN", "starting_structure": "a calculated one from the Materials Project"}, "values": {"host_band_gap_eV": 6.71, "stable_charges": [1, 0], "further_charges_may_be_stable": true, "transition_levels": [{"charges": "+1/0", "above_valence_band_eV": null, "below_conduction_band_eV": null}], "formation_energy_with_fermi_level_at_valence_band_top_eV": {"+1": -4.43, "0": null}, "formation_energy_with_fermi_level_in_mid_gap_eV": -1.08, "growth_for_these_energies": {"favours_the_defect": "most", "chemical_potentials_from_elements_at_0_K_eV": {"Zr": -2.39, "Y": -3.75}, "in_equilibrium_with": ["elemental Si", "solid Na₂Si₂O₅ from the Materials Project", "solid K₂ZrSi₆O₁₅ (structure by analogy)", "solid Na₂ZrSi₂O₇ from the Materials Project", "solid Na₂ZrSi₄O₁₁ from the Materials Project"]}, "unpaired_electrons": {"+1": 0, "0": 1}}, "ground_state": {"method": "r²SCAN", "program": "our DFT code", "energy_above_hull_meV_per_atom": 0, "magnetic_order": "none"}, "notes_on_the_results": {"notes": ["Aligned by the mean electrostatic potential, HSE06's valence-band top lies 0.84 eV below r²SCAN's, and its conduction-band bottom 0.28 eV above r²SCAN's, whose gap is 5.60 eV with the supercell's settings. Unless it is said below, a deep level stays put while those edges move, so its depth changes by that edge's shift.", "It isn't known whether the defect can turn negative.", "At a charge of +1, it has 6 O at 2.12 Å, where Y had 6 O at 2.23 to 2.27 Å. At a charge of 0 the defect has the localised electron. 88% of its orbital is on one Zr. The Zr's 6 bonds to O, of 2.12 Å, lengthen by between 0.05 and 0.12 Å.", "The following capture's numbers are only for information, and aren't settled, since the energy of one of its two charges isn't. At a charge of 0 the defect can capture a hole from the valence-band top, which frees 4.80 eV. The atoms then move, by 2.7 amu^½ Å in mass-weighted distance, and give 1.19 eV to phonons, so the emission peaks at 3.60 eV. Of that relaxation, 0.42 eV is the correction for the cell's size, mostly for the ions' polarisation beyond it. The motion and its forces are only those within the cell. By the forces that set off that motion, the phonons' mean energy is 95 meV, and so the Huang–Rhys factor is 13. That makes the band 0.79 eV wide at half its height in the cold, and 0.81 eV at 300 K. The two states' parabolas cross 2.7 eV up, which is the classical barrier to capture without light. Any error in HSE06's gap passes into these energies.", "Where Zr has a partly filled d or f shell, its levels are less sure, since r²SCAN misplaces such a shell. At a charge of −1 the extra electrons spread widely from each of the search's usual starting structures that settled in PBEsol, whose conduction band lies too low. So four distorted starting structures were relaxed again at a k-point where that band lies 0.82 eV higher. The lowest structure that kept those electrons localised was relaxed in r²SCAN at the usual k-point, and kept them there too.", "At a charge of 0 the electron settles deeply on Zr, whose empty d levels r²SCAN may put far too low, so that charge's energy and levels aren't settled.", "These numbers aren't settled, and are only for information. With the Fermi level at the valence-band top, the formation energy came out at 0.36 eV at a charge of 0. A localised carrier's energy is from an orbital of the distorted cell without it, and moves with its band edge from r²SCAN to HSE06. Counted from the valence-band top, the runs put the level (+1/0) at 4.80 eV.", "With the Fermi level at the valence-band top, the formation energy is 8.41 eV at a charge of −1. By these runs that charge is never stable, and in a larger cell the defect may not keep it.", "O₂ is taken as no richer than at 1000 K and 1 bar, and all else is at 0 K. With the Fermi level less than 4.43 eV above the valence-band top its energy is below zero, so it would form until it had pushed the Fermi level back.", "Only the nearest neighbours are listed, so longer bonds may be left out. HSE06 often makes so wide a gap too narrow, by a few tenths of an eV or, in the widest, by over 2 eV, so levels may lie further from one edge or both than is given, and one just inside the true gap may be missed. The edges' error also passes into the formation energies of charged states, and of those with a shallow or localised carrier."], "on_the_method": {"known_error": "Twenty donors' levels were 0.15 eV from measured ones on average, but the seven deeper than 0.1 eV were 0.4 off and the worst 1.4; formation energies were 0.5 eV off for Schottky and Frenkel pairs, nearly all in halides, and a like calculation of neutral oxygen vacancies was 0.8 eV off."}}, "run_times": {"this_property": ["Our DFT code, r²SCAN single point (50 atoms, 16 k-points): 23 s on 4 vCPUs (AMD EPYC).", "Our DFT code, HSE06 single point with band energies (50 atoms, 16 k-points, bands at 2 k-points): 3.1 min on 32 vCPUs (AMD EPYC).", "Our DFT code, r²SCAN single point with band energies (50 atoms, 36 k-points, bands at 4 k-points): 26 s on 16 vCPUs (AMD EPYC).", "Our DFT code, r²SCAN DFPT Γ-point phonons, permittivity and Born charges with their ground state (50 atoms, 16 k-points, further k-points of its own for the field's response): 2.2 min on 16 vCPUs (AMD EPYC).", "pydefect, finite-size charge corrections, 26 runs: 2 to 5 s each on 4 vCPUs, summing to 77 s.", "Its runs, timed or not, include those on the perfect crystal, and any on an element, but not those behind its hull of competing phases."]}}